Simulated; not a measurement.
{"material": "amorphous C₅₉H₄₁ at 1.991 g/cm³", "family": "covalent amorphous films", "design": {"base": "C", "second": "H", "second_percent": 41, "third": null, "third_percent": 0, "fourth": null, "fourth_percent": 0, "packing": 80}, "nominal_atomic_percent": {"C": 59.0, "H": 41.0}, "method": "One cell of this glass, which learned potentials quenched from the melt and DFT then relaxed. One cell's values scatter about the glass's. Springs hindered gas molecules from forming while it was hot, and where there is Si they also hinder any O from bonding to C or H. The density is an input. So fast a quench leaves far more dangling bonds than a real film has, and the composition may really crystallise or unmix. VASP then calculated the cells in r²SCAN+rVV10 at one k-point, without spin. A cell counts as relaxed if no force is over 0.15 eV/Å. A learned potential proposes how the ions follow a strain or a field, and directions in which it slides are pinned. That can leave one cell's modulus a fifth too high. The moduli are Voigt's averages, an upper bound. Neighbours are counted within 0.4 Å of the sum of their covalent radii but not across four-membered rings, and their means are over the atoms other than hydrogen. The mean bond length averages each kind of bond's median, and leaves out bonds to hydrogen. The formation energy is from the elements' crystals and molecules, whose runs had their own cutoff and k-meshes, with no correction. The electrons' responses are plain r²SCAN's. The spectrum is of independent electrons on a finer mesh, with the empty bands raised by HSE06's shift. The index is at 633 nm, from ε∞ in a finite field, with that spectrum's dispersion. A defect's absorption can pull a cell's index below √ε∞.", "check_against_measurements": {"summary": "Against measurements on deposited films, at their measured densities, this method's mean error, and its root-mean-square error in a change, were: Young's modulus 15% high and 31% (9 cases, and 4 with no value); index 31% high and 76% (10 cases, and 7 with no value); dielectric constant κ 4% low and 23% (13 cases, and 1 with no value). Over amorphous materials of all sorts, they were 1% high and 2% for 50 bond lengths, and 1% high and 13% for 53 coordination numbers. The index did no better than predicting no change. No formation energy or thermal conductivity was compared.", "properties": {"Young's modulus": {"bar": "missed, with an error in a change of 31%, against a bar of 22% and 143% for predicting no change", "least_change_taken_as_resolved": "37%"}, "dielectric constant κ": {"bar": "missed, with an error in a change of 23%, against a bar of 15% and 40% for predicting no change", "least_change_taken_as_resolved": "27%"}, "mean bond length": {"bar": "missed, with an error in a change of 2.7% among films, against a bar of 2% and 22% for predicting no change", "least_change_taken_as_resolved": "4%"}, "mean coordination number": {"bar": "missed, with an error in a change of 13% (15% among films), against a bar of 10% and 69% for predicting no change", "least_change_taken_as_resolved": "17%"}}, "failed": {"refractive index": "an error in a change of 76%, against a bar of 3.5% and 18% for predicting no change"}}, "atoms_in_the_cell": {"C": 83, "H": 58}, "density_g_per_cm3": 1.991, "youngs_modulus_gpa": 170.918, "mean_coordination": 3.494, "mean_bond_length_angstrom": 1.497, "formation_energy_ev_per_atom": 0.153, "pressure_gpa": 8.466, "bulk_modulus_gpa": 122.27, "shear_modulus_gpa": 67.449, "failures": [], "structure_from_the_learned_potential": {"cubic_cell_side_angstrom": 9.584, "positions_angstrom": {"C": [[8.249, 1.106, 4.831], [0.025, 6.536, 0.107], [8.829, 8.966, 0.4], [9.577, 4.854, 5.629], [4.915, 7.524, 8.56], [8.093, 8.201, 4.826], [1.23, 7.024, 3.998], [0.609, 3.321, 7.751], [7.933, 3.354, 6.784], [3.011, 1.36, 3.008], [3.016, 9.396, 9.094], [3.31, 1.144, 1.612], [8.841, 2.638, 2.978], [0.796, 5.903, 7.553], [2.857, 6.421, 0.622], [4.366, 0.41, 6.214], [7.627, 2.478, 2.02], [0.695, 6.037, 6.225], [2.245, 2.559, 3.576], [0.62, 5.672, 1.179], [0.341, 9.299, 3.624], [5.853, 2.122, 8.799], [1.453, 7.055, 5.454], [8.641, 5.562, 8.95], [9.315, 4.973, 1.982], [7.177, 8.031, 2.519], [6.103, 8.476, 8.192], [2.922, 6.657, 5.601], [7.939, 1.731, 0.692], [2.703, 1.976, 7.01], [0.036, 4.744, 8.075], [8.347, 2.379, 4.394], [7.172, 2.146, 9.004], [2.422, 1.572, 5.73], [2.111, 3.196, 7.621], [4.037, 1.377, 7.374], [5.017, 3.861, 7.013], [3.988, 0.836, 8.729], [8.055, 2.159, 7.777], [3.76, 0.628, 3.874], [5.566, 0.257, 2.2], [5.517, 9.171, 5.859], [5.123, 7.171, 0.398], [0.907, 8.038, 3.21], [4.622, 4.971, 7.955], [4.788, 0.946, 1.338], [9.272, 4.006, 6.829], [6.408, 8.649, 6.751], [4.324, 6.23, 2.569], [5.74, 8.928, 4.437], [2.47, 7.048, 9.075], [7.965, 7.093, 1.787], [3.862, 4.786, 2.732], [7.639, 3.425, 5.234], [4.992, 9.569, 3.492], [6.135, 3.349, 4.838], [7.575, 5.114, 0.335], [5.259, 6.302, 7.648], [4.173, 6.622, 1.151], [8.817, 9.443, 4.381], [4.78, 3.885, 1.946], [3.423, 8.007, 8.44], [1.968, 5.576, 1.375], [9.365, 2.123, 0.248], [0.172, 3.811, 2.641], [8.166, 4.873, 5.021], [2.438, 4.642, 2.297], [5.316, 4.178, 5.745], [7.937, 5.546, 1.791], [1.577, 3.645, 2.764], [7.8, 0.247, 0.989], [9.483, 2.112, 8.316], [3.498, 0.752, 5.249], [2.565, 3.418, 9.023], [1.62, 2.254, 4.865], [8.755, 7.561, 0.766], [6.807, 7.963, 3.982], [2.728, 9.44, 1.012], [6.896, 9.285, 1.877], [5.259, 2.417, 7.441], [1.052, 6.956, 8.598], [4.936, 1.322, 9.552], [7.74, 8.149, 6.31]], "H": [[0.421, 1.225, 7.94], [7.828, 1.21, 7.293], [0.776, 7.919, 8.157], [5.165, 5.201, 5.425], [4.442, 3.763, 0.931], [5.82, 2.306, 4.789], [2.431, 4.026, 6.976], [8.78, 9.07, 8.883], [4.883, 4.69, 8.971], [9.505, 3.151, 0.556], [6.62, 5.556, 0.074], [0.652, 4.419, 4.883], [3.148, 6.449, 6.631], [7.864, 7.12, 6.66], [5.082, 6.62, 6.627], [7.198, 3.433, 1.823], [8.736, 7.356, 4.615], [0.766, 2.776, 5.222], [7.2, 5.177, 2.491], [2.961, 1.98, 1.035], [7.593, 0.977, 5.675], [3.59, 7.423, 5.212], [3.085, 5.732, 5.055], [7.433, 4.047, 0.27], [0.839, 0.587, 3.233], [2.085, 0.056, 8.568], [3.19, 8.156, 7.39], [3.549, 5.113, 7.966], [7.519, 5.524, 5.612], [5.953, 2.031, 6.697], [7.213, 4.05, 7.217], [6.875, 1.931, 2.565], [6.963, 7.976, 8.638], [3.142, 8.602, 1.556], [8.148, 6.179, 8.193], [4.874, 2.903, 2.388], [3.599, 3.175, 9.183], [1.04, 7.883, 2.154], [0.557, 1.56, 0.76], [5.76, 4.33, 1.894], [1.302, 8.062, 5.856], [3.725, 6.901, 3.187], [8.143, 5.212, 4.001], [6.479, 6.954, 4.271], [8.524, 8.683, 6.872], [1.66, 9.427, 1.186], [1.518, 6.093, 3.539], [6.078, 3.733, 3.826], [9.457, 1.774, 2.759], [3.953, 4.539, 3.793], [2.395, 4.442, 9.289], [6.338, 6.174, 7.713], [0.248, 9.352, 0.606], [6.083, 7.371, 0.817], [5.357, 6.318, 2.885], [3.123, 3.101, 3.977], [6.026, 9.412, 8.722], [1.948, 2.832, 0.102]]}}, "structure_relaxed_by_dft": {"cubic_cell_side_angstrom": 9.584, "positions_angstrom": {"C": [[8.278, 1.092, 4.831], [0.019, 6.558, 0.105], [8.937, 9.018, 0.652], [9.541, 4.894, 5.623], [4.927, 7.506, 8.552], [8.098, 8.201, 4.838], [1.269, 7.022, 4.015], [0.595, 3.344, 7.743], [7.923, 3.358, 6.766], [2.967, 1.341, 2.991], [3.013, 9.386, 9.076], [3.291, 1.157, 1.591], [8.841, 2.63, 2.959], [0.783, 5.929, 7.554], [2.859, 6.426, 0.627], [4.325, 0.391, 6.194], [7.611, 2.484, 2.013], [0.671, 6.073, 6.228], [2.199, 2.531, 3.543], [0.613, 5.678, 1.17], [0.387, 9.296, 3.648], [5.832, 2.13, 8.775], [1.48, 7.064, 5.469], [8.626, 5.577, 8.94], [9.301, 4.979, 1.967], [7.164, 8.032, 2.526], [6.101, 8.482, 8.194], [2.935, 6.605, 5.621], [7.917, 1.734, 0.676], [2.677, 1.969, 6.992], [0.02, 4.764, 8.072], [8.393, 2.375, 4.394], [7.152, 2.147, 8.983], [2.387, 1.573, 5.712], [2.097, 3.209, 7.597], [4.02, 1.366, 7.346], [5.01, 3.842, 6.969], [3.966, 0.843, 8.706], [8.045, 2.165, 7.761], [3.698, 0.578, 3.853], [5.516, 0.23, 2.171], [5.484, 9.167, 5.848], [5.139, 7.143, 0.395], [0.943, 8.033, 3.227], [4.635, 4.947, 7.931], [4.761, 0.962, 1.319], [9.254, 4.027, 6.817], [6.389, 8.663, 6.746], [4.336, 6.206, 2.575], [5.713, 8.929, 4.426], [2.478, 7.048, 9.078], [7.961, 7.091, 1.796], [3.865, 4.759, 2.714], [7.642, 3.418, 5.215], [4.937, 9.527, 3.47], [6.139, 3.322, 4.797], [7.564, 5.114, 0.32], [5.276, 6.284, 7.639], [4.187, 6.612, 1.156], [8.847, 9.43, 4.407], [4.778, 3.876, 1.892], [3.442, 7.997, 8.432], [1.964, 5.574, 1.37], [9.356, 2.11, 0.232], [0.163, 3.808, 2.611], [8.135, 4.888, 5.002], [2.434, 4.633, 2.286], [5.317, 4.163, 5.702], [7.916, 5.552, 1.778], [1.562, 3.629, 2.727], [7.76, 0.252, 0.994], [9.476, 2.125, 8.297], [3.437, 0.711, 5.225], [2.555, 3.431, 8.999], [1.586, 2.291, 4.855], [8.781, 7.579, 0.808], [6.805, 7.982, 3.991], [2.704, 9.454, 0.991], [6.848, 9.281, 1.864], [5.244, 2.396, 7.403], [1.056, 6.976, 8.605], [4.9, 1.354, 9.533], [7.728, 8.148, 6.32]], "H": [[0.427, 1.25, 7.901], [7.83, 1.213, 7.272], [0.791, 7.954, 8.174], [5.201, 5.196, 5.392], [4.385, 3.74, 0.895], [5.831, 2.274, 4.758], [2.425, 4.032, 6.942], [9.388, 9.31, 9.285], [4.923, 4.645, 8.938], [9.499, 3.139, 0.538], [6.603, 5.538, 0.048], [0.614, 4.473, 4.862], [3.147, 6.408, 6.658], [7.83, 7.111, 6.656], [5.101, 6.603, 6.615], [7.189, 3.447, 1.817], [8.725, 7.341, 4.629], [0.97, 3.041, 5.287], [7.177, 5.18, 2.48], [2.941, 2.009, 1.034], [7.599, 0.965, 5.662], [3.637, 7.339, 5.217], [3.057, 5.658, 5.091], [7.44, 4.041, 0.254], [0.914, 0.593, 3.306], [2.08, 0.02, 8.54], [3.206, 8.144, 7.38], [3.562, 5.091, 7.967], [7.454, 5.532, 5.566], [5.956, 1.998, 6.685], [7.184, 4.042, 7.19], [6.85, 1.938, 2.554], [6.982, 8.001, 8.635], [3.106, 8.621, 1.558], [8.128, 6.196, 8.187], [4.918, 2.895, 2.331], [3.587, 3.177, 9.149], [1.068, 7.859, 2.168], [0.552, 1.54, 0.733], [5.739, 4.355, 1.776], [1.353, 8.083, 5.869], [3.737, 6.871, 3.203], [8.124, 5.206, 3.972], [6.467, 6.972, 4.283], [8.5, 8.68, 6.905], [1.63, 9.453, 1.133], [1.561, 6.086, 3.564], [6.081, 3.696, 3.778], [9.461, 1.771, 2.727], [3.952, 4.487, 3.771], [2.393, 4.458, 9.26], [6.357, 6.149, 7.708], [0.067, 9.36, 1.441], [6.115, 7.3, 0.798], [5.374, 6.276, 2.894], [3.109, 3.066, 3.898], [6.006, 9.416, 8.726], [1.941, 2.843, 0.084]]}}, "run_times": ["melt and quenches on learned NEPs in LAMMPS, and an anneal on PET-MAD-S 1.6, 6 runs (141 to 142 atoms): 5,806 to 9,908 s each on 4 vCPUs (AMD EPYC, Intel Xeon).", "r²SCAN+rVV10 relaxation in VASP, 5 runs (141 to 142 atoms): 547 to 2,026 s each on 16 vCPUs (AMD EPYC).", "r²SCAN response to a field in VASP, with no result, 2 runs: 51 to 62 s each on 16 vCPUs (AMD EPYC).", "r²SCAN+rVV10 elastic constants in VASP, 5 runs (141 to 142 atoms): 725 to 1,392 s each on 16 vCPUs (AMD EPYC).", "HSE06 levels in VASP, 3 runs (141 to 142 atoms): 95 to 438 s each on 16 vCPUs (AMD EPYC).", "r²SCAN optical spectrum in VASP, 3 runs (141 to 142 atoms): 394 to 512 s each on 16 vCPUs (AMD EPYC).", "r²SCAN response to a field in VASP (142 atoms): 2,065 s on 16 vCPUs (AMD EPYC).", "r²SCAN+rVV10 force constants in VASP (142 atoms): 417 s on 16 vCPUs (Intel Xeon)."]}